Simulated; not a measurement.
{"property": "adsorption energy", "adsorbate": "EtNH2", "adsorbate_name": "ethylamine", "adsorbate_formula": "C2H7N", "surface": "bare NiAl(110)", "series": ["Adsorption of ammonia and the primary amines, RNH2, on bare NiAl(110), changing the group R", "Adsorption of ethyl compounds, EtX, on bare NiAl(110), changing the head group X", "Adsorption of EtNH2 on bare silicides and aluminides, changing the compound"], "definition": "The energy of the slab with one adsorbate, less those of the relaxed clean slab and the free adsorbate, so that a negative one means binding. It has no zero-point, thermal or spin–orbit term.", "method": "Plane-wave PAW DFT, with a dipole correction and Gaussian smearing of 0.2 eV, extrapolated to none. r²SCAN+rVV10 relaxed the slabs at a cutoff of 570 eV with a shifted 2×2 mesh, and their energies are single points with a Γ-centred 3×3 mesh. rev-vdW-DF2 and vdW-DF2 each relaxed the lowest structure and its references again, with no search of its own (so a looser form may be lower in it) and with the slab scaled to its own lattice, at 510 eV (570 for vdW-DF2). The free adsorbate is in a box, at Γ with 0.01 eV of smearing, relaxed from a conformer that the learned potential OrbMol chose. The DFT code's cutoffs are the middle of a smooth edge, and its single points have its search for lower electronic states. The slab's runs have no spin.", "slab": "The slab was cut from the bulk crystal, with 4 atomic layers. The lowest 2 are held at the bulk's places. Its cell has 32 Ni and 32 Al, and one adsorbate on one side, which is 1.08 per nm².", "search": "The learned potential PET-MAD with D3 and another learned potential proposed poses from 240 starts and 48 further moves. DFT took a few steps in 10 trials, and went on to relax 5. The search was for the whole molecule, and didn't look for its reactions, whose products may lie much lower. Starts were put in contact, so a barrier may lie between the gas and a structure here.", "known_errors": "Against 16 measured energies of NH₃ and small organic molecules on Cu, Ag, Au and Pt, r²SCAN+rVV10 failed our check. It missed them by 0.22 eV on average (31% of their mean), always binding too strongly, and changes between like cases by 0.22 eV (42%). The other methods' errors in the energies were 11% in rev-vdW-DF2, 34% in vdW-DF2 and 55% in RPBE (4 cases). Against the RPA on its own structures, on Cu, Ru, Mo and TiN, r²SCAN+rVV10 bound molecules more strongly by 0.42 eV on average (44%, in 38 cases), and atoms and radicals by 0.45 eV (12%, in 17). rev-vdW-DF2 did so by 21% and 13%. In 70 random cases, two searches that were at least as thorough as this one differed by over 0.05 eV in five (by up to 1.2 eV, or about 50%), and in a sixth only one of them found a minimum with the molecule whole. So a lower structure is missed in a few per cent or more. In 25 cases, 1.3 to 2 times the area moved the energy by 0.02 eV on average (1%), and 0.19 at most. On ten metallic faces two more held layers moved CO's and O's energies by 0.06 eV on average (2%), and by 0.13 at most.", "adsorption_energy_eV": {"r²SCAN+rVV10": -1.22, "rev-vdW-DF2": -1.11, "vdW-DF2": -0.84}, "agreement": "The 3 functionals agree on the sign. They span 0.38 eV, or 31% of r²SCAN+rVV10's value.", "log10_of_the_desorption_rate_per_s": {"about": "Only an estimate, which takes the binding energy for the barrier. Its prefactor of 1e16 per second is assumed, and could be off by two or three powers of ten. Each 0.1 eV of error in the energy is about another, and r²SCAN+rVV10 mostly binds too strongly, so the true rate is probably higher, and may lie outside the range. A reaction may come first.", "150 °C": {"r²SCAN+rVV10": 1, "range_over_the_functionals": [1, 6]}, "300 °C": {"r²SCAN+rVV10": 5, "range_over_the_functionals": [5, 9]}}, "in_r²SCAN+rVV10": {"geometry": {"about": "A bond here is a distance within 0.4 Å of the sum of two covalent radii, or 0.3 Å with H.", "binding": "Its N is bonded to 1 Al of the surface.", "bonds_to_the_surface": {"adsorbate N (which had bonds to 1 C and 2 H) to surface Al": {"ang": [2.06], "bond_index_ICOBI": [0.41]}}, "height_of_its_lowest_N_over_the_outermost_Al_and_Ni_ang": 2.33, "its_most_changed_bonds_free_and_adsorbed_ang": {"C–N": [[1.464, 1.484]]}, "angles_free_and_adsorbed_deg": {"at its bonded N": [[106.4, 109.8, 110.5], [105.4, 110.4, 110.4]]}, "largest_move_in_the_slab_but_for_H_ang": {"Al": 0.18}, "shortest_distance_to_its_periodic_images_ang": 6.98}, "parts_of_the_energy_eV": {"straining_the_slab": 0.09, "straining_the_adsorbate": 0.02, "joining_the_two_in_those_shapes": -1.33}, "rVV10's_term_within_the_whole_eV": -0.24, "bader_charges_e": {"net_on_the_adsorbate's_atoms": -0.06, "at_its_closest_bonds_before_and_after": {"adsorbate N (which had bonds to 1 C and 2 H)": [-1.04, -1.26], "surface Al": [1.51, 1.84]}}, "dipole_of_the_free_adsorbate_debye": 1.26, "work_function_clean_and_covered_eV": [4.87, 3.62], "other_relaxed_structures": [{"binding": "Its N is bonded to 1 Al of the surface.", "closest_bonds": ["adsorbate N (which had bonds to 1 C and 2 H) to surface Al, 2.08 Å"], "energy_from_the_same_zero_eV": -1.17}, {"binding": "Its N is bonded to 1 Ni of the surface.", "closest_bonds": ["adsorbate N (which had bonds to 1 C and 2 H) to surface Ni, 2.09 Å"], "energy_from_the_same_zero_eV": -0.81}], "structure": {"about": "In Å, from the slab's nearest atom, with z along the outward normal.", "cell_ang": [[11.43, 0.0, 0.0], [-5.715, 8.082, 0.0], [0.0, 0.0, 27.0]], "adsorbate": ["C -0.09 -0.71 4.38", "C -0.08 -1.03 2.90", "N -0.01 0.19 2.05", "H -0.96 -0.11 4.65", "H -0.14 -1.64 4.96", "H 0.81 -0.18 4.68", "H 0.77 -1.65 2.62", "H -0.98 -1.57 2.59", "H -0.80 0.81 2.25", "H 0.82 0.74 2.28"], "nearest_atoms_of_the_slab": ["Al 0.00 0.00 0.00", "Ni -1.45 2.03 -0.40", "Ni 1.45 2.03 -0.40", "Ni -1.44 -2.02 -0.39", "Ni 1.44 -2.02 -0.39", "Al 2.87 0.00 -0.21", "Al -2.88 0.00 -0.21", "Al 0.00 -4.03 -0.19", "Al 0.00 4.03 -0.19", "Al -2.86 -4.03 -0.19"]}}, "as_the_other_functionals_relaxed_it": {"rev-vdW-DF2": {"lattice_longer_by_percent": 0.8, "bond_from_its_N_to_Al_ang": 2.08}, "vdW-DF2": {"lattice_longer_by_percent": 2.8, "bond_from_its_N_to_Al_ang": 2.14}}, "orbital_levels_from_the_vacuum_eV": {"about": "An empty level within 1.2 eV of the vacuum is left out.", "r²SCAN+rVV10": {"free_adsorbate": {"highest_filled": -5.68}}}, "runs_below": "They are those on the slab with its adsorbate, and any that ran out of memory. The references' had like inputs, and are left out with their warnings. The first steps were stopped after six on purpose, which the DFT code can call a failure.", "run_times": ["relaxations with a learned potential, and not DFT (74 atoms): 19 s on one shared H100.", "search for poses with the learned potential PET-MAD-S 1.6.0 and D3 (74 atoms): 810 s on 16 vCPUs (AMD EPYC).", "r²SCAN+rVV10 first steps from several poses in the DFT code, 3 runs (74 atoms): 433 to 1,986 s each on 8 vCPUs (Intel Xeon).", "r²SCAN+rVV10 relaxation, 5 runs (74 atoms): 59 to 177 s each on 8 vCPUs (AMD EPYC, Intel Xeon).", "r²SCAN+rVV10 single point, 5 runs (74 atoms): 193 to 767 s each on 8 vCPUs (AMD EPYC, Intel Xeon).", "rev-vdW-DF2 relaxation (74 atoms): 470 s on 8 vCPUs (Intel Xeon).", "rev-vdW-DF2 single point (74 atoms): 66 s on 8 vCPUs (AMD EPYC).", "vdW-DF2 relaxation (74 atoms): 872 s on 8 vCPUs (Intel Xeon).", "vdW-DF2 single point (74 atoms): 71 s on 8 vCPUs (AMD EPYC)."]}